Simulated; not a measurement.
{"formula": "La3CuO6", "space_group": "P2/m", "property": "Raman spectrum", "method": {"name": "harmonic modes at Γ, from force constants, Born charges and Raman tensors by perturbation theory in r²SCAN, with Placzek's formula for a powder's areas at 532 nm and 300 K, off resonance", "program": "The DFT code, with our own scripts for the modes, their symmetries and their areas", "known_error": "In our tests on 40 insulators, half of 110 measured Raman lines were met within 1.4%, and nine in ten within 7%; the line of largest area was the one that is measured strongest in 8 of 10 crystals (whose spectra we took from memory), and no efficiency was set against a measured one."}, "notes": ["Strongest means of largest area. Widths aren't calculated, and a narrow line may stand taller.", "Only a few kinds of bond are examined in naming a mode's motion, so it may also stretch others.", "The remaining notes are on the crystal's structure and ground state.", "In our tests on oxides and fluorides of Cu or Ag that is beyond divalent, the gap in r²SCAN was typically 45 to 65% narrower than HSE06's, which may itself be too wide."], "caution": "Some of these results are doubtful; see the notes after them.", "values": {"lines_allowed_by_symmetry": 12, "strongest_line_cm-1": 596, "strongest_line_percent_of_area": 43, "strongest_line_efficiency_1e-9_per_cm_per_sr": 3100, "total_efficiency_1e-9_per_cm_per_sr": 7300, "lines": [{"frequency_cm-1": 84, "symmetry": "Bg", "area_percent_of_strongest": 2, "kinetic_energy_and_motion": "La 76%, O 24%"}, {"frequency_cm-1": 115, "symmetry": "Ag", "area_percent_of_strongest": 2, "kinetic_energy_and_motion": "La 97%"}, {"frequency_cm-1": 192, "symmetry": "Bg", "area_percent_of_strongest": 7, "kinetic_energy_and_motion": "O 79%, La 21%; turns CuO₄ groups"}, {"frequency_cm-1": 203, "symmetry": "Ag", "area_percent_of_strongest": 2, "kinetic_energy_and_motion": "La 92%"}, {"frequency_cm-1": 233, "symmetry": "Bg", "area_percent_of_strongest": 32, "kinetic_energy_and_motion": "O 97%; turns CuO₄ groups"}, {"frequency_cm-1": 309, "symmetry": "Ag", "area_percent_of_strongest": 18, "kinetic_energy_and_motion": "O 91%; turns CuO₄ groups"}, {"frequency_cm-1": 316, "symmetry": "Bg", "area_percent_of_strongest": 12, "kinetic_energy_and_motion": "O 100%; stretches La–O"}, {"frequency_cm-1": 362, "symmetry": "Bg", "area_percent_of_strongest": 11, "kinetic_energy_and_motion": "O 100%; stretches La–O"}, {"frequency_cm-1": 424, "symmetry": "Ag", "area_percent_of_strongest": 11, "kinetic_energy_and_motion": "O 100%; bends CuO₄ groups"}, {"frequency_cm-1": 467, "symmetry": "Bg", "area_percent_of_strongest": 21, "kinetic_energy_and_motion": "O 100%; stretches Cu–O antisymmetrically"}, {"frequency_cm-1": 553, "symmetry": "Ag", "area_percent_of_strongest": 16, "kinetic_energy_and_motion": "O 98%; stretches La–O"}, {"frequency_cm-1": 596, "symmetry": "Ag", "area_percent_of_strongest": 100, "kinetic_energy_and_motion": "O 100%; stretches Cu–O symmetrically"}], "optical_modes_by_where_symmetry_allows_them": {"Raman": "6Ag + 6Bg", "infrared": "6Au + 9Bu"}, "mean_electronic_permittivity": 5.3}, "structure": {"cell": {"a": 3.983, "b": 5.605, "c": 6.849, "beta": 103.64}, "sites": [["La", "1a", 0, 0, 0], ["La", "2n", 0.3857, 0.5, 0.7191], ["Cu", "1c", 0, 0, 0.5], ["O", "2j", 0.5, 0.2546, 0], ["O", "4o", 0.1296, 0.237, 0.3439]], "relaxed_in": "r²SCAN", "starting_structure": "a calculated one, made by putting other elements into a structure from the Materials Project or the Crystallography Open Database and relaxing it with the learned potential PET-OMat"}, "ground_state": {"method": "r²SCAN", "program": "dft", "energy_above_hull_meV_per_atom": 2, "magnetic_order": "none"}, "notes_on_the_results": {"notes": ["In the vibration at 596 cm⁻¹, with the largest move of an atom taken as 0.1 Å, the first-order changes of length include +0.10 Å for Cu–O (1.85 Å long) and −0.08 to +0.02 Å for La–O (2.32 to 2.65 Å long, and changing most at 2.55).", "For the three strongest lines, the sites with at least 15% of the kinetic energy are: O2 (93%) in the Ag line at 596 cm⁻¹; O2 (73%) and O1 (24%) in the Bg line at 233 cm⁻¹; O2 (98%) in the Bg line at 467 cm⁻¹. An element's sites are numbered in the structure's order.", "With a least direct gap of only 1.37 eV in r²SCAN, the Raman strengths are rough, and in our test a gap of 1.2 eV gave ZnO the wrong strongest line. They grow fast as a gap narrows, so any error in the gap shows in them, and a laser of 2.33 eV that is near the real gap, or above it, gives other strengths, by resonance.", "A separate calculation of its harmonic spectrum, by frozen waves, found no imaginary mode at its own wavevectors.", "The remaining notes are on the crystal's structure and ground state.", "The crystal's relaxation began in space group P-1 with 10 atoms in the primitive cell, and ended within 0.03 Å of the higher symmetry of space group P2/m."]}, "run_times": {"this_property": ["r²SCAN DFPT Γ-point phonons, permittivity and Born charges with their ground state (10 atoms, 144 k-points, further k-points of its own for the field's response): 39 s on 16 vCPUs (AMD EPYC).", "r²SCAN DFPT Raman tensors and χ⁽²⁾ with their ground state (10 atoms, 96 k-points, further k-points of its own for the field's response): 91 s on 16 vCPUs (AMD EPYC).", "Together these used 35 vCPU-minutes."]}}